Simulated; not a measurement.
{"formula": "YAlSe3", "space_group": "Ama2", "property": "electronic permittivity and Born charges", "method": {"name": "HSE06 perturbation theory, with the ions held, on the structure from r²SCAN+rVV10", "program": "dft", "known_error": "In our tests of HSE06 on 19 crystals without moments, the electronic permittivity was typically 2% from the measured one, and at worst 35% too low."}, "notes": ["The indices and the reflectance, at normal incidence, hold well below the gap and above the vibrations, and the polarisability is by Clausius and Mossotti's relation. A single permittivity is a mean over directions, and the single index and the reflectance follow from the mean electronic permittivity. The principal indices are listed lowest first, and the birefringence is their spread.", "Tensors have x along a and y in the plane of a and b, and a Born tensor is that of the atom at its site's listed position, with a row for each direction of the field. An element's sites are numbered in the structure's order.", "The structure's stability wasn't tested in HSE06.", "The remaining notes are on the crystal's structure and ground state.", "The gap in r²SCAN+rVV10 is typically 20 to 30% too narrow, by our tests."], "caution": "The crystal's structure or ground state is in some doubt; see the notes after the results.", "structure": {"cell": {"a": 4.005, "b": 21.856, "c": 6.589}, "sites": [["Y", "4b", 0.25, 0.1692, 0], ["Al", "4b", 0.25, 0.3805, 0.0677], ["Se", "4b", 0.25, 0.0718, 0.7078], ["Se", "4b", 0.25, 0.2807, 0.2311], ["Se", "4b", 0.25, 0.3914, 0.7138]], "relaxed_in": "r²SCAN+rVV10", "starting_structure": "a calculated one from the Alexandria database"}, "values": {"electronic_permittivity": 5.09, "refractive_index": 2.26, "principal_refractive_indices": [2.071, 2.345, 2.345], "birefringence": 0.274, "reflectance_below_the_gap": 0.149, "electronic_polarisability_Å3_per_formula_unit": 19.9, "electronic_permittivity_tensor": [[5.5, 0, 0], [0, 4.29, 0], [0, 0, 5.5]], "born_charges_e": [{"site": "Y", "mean": 3.42, "tensor": [[3.94, 0, 0], [0, 2.43, 0.56], [0, 0.11, 3.88]]}, {"site": "Al", "mean": 2.44, "tensor": [[2.8, 0, 0], [0, 1.5, 0.13], [0, -0.33, 3.01]]}, {"site": "Se1", "mean": -1.71, "tensor": [[-2.47, 0, 0], [0, -0.98, -0.23], [0, -0.34, -1.67]]}, {"site": "Se2", "mean": -2.11, "tensor": [[-1.98, 0, 0], [0, -2.09, -0.32], [0, -0.51, -2.26]]}, {"site": "Se3", "mean": -2.04, "tensor": [[-2.29, 0, 0], [0, -0.86, -0.4], [0, -0.61, -2.96]]}]}, "ground_state": {"method": "r²SCAN+rVV10", "program": "dft", "energy_above_hull_meV_per_atom": 35, "magnetic_order": "none"}, "notes_on_the_results": {"notes": ["Light that passes straight through the layers has indices of 2.345 and 2.345, which differ by 0.000.", "The remaining notes are on the crystal's structure and ground state.", "In a separate calculation of its elastic constants at 0 K, a strain lowered the structure's energy, so it came out mechanically unstable. These values are for it undistorted.", "Another structure of this formula, one from Alexandria in space group Pm, lies 10 meV per atom below the crystal."]}, "run_times": {"this_property": ["HSE06 single point (10 atoms, 18 k-points): 28 s on 16 vCPUs (Intel Xeon).", "HSE06 DFPT permittivity and Born charges with their ground state (10 atoms, 18 k-points, further k-points of its own for the field's response): 9.4 min on 16 vCPUs (Intel Xeon).", "Together these used 2.6 vCPU-hours."]}}